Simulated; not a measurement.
{"formula": "Na2Ni3(PO4)2(OH)2", "space_group": "C2/m", "property": "Bader charges", "method": {"name": "r²SCAN+U (U = 2.4 eV on Ni), with Bader's analysis of the density", "program": "our DFT code", "known_error": "In our tests on over 100 crystals, our DFT code's and VASP's mean charges of an element differed by 0.01 e in the median, and by about 0.3 e at most, in perchlorates, where our DFT code's match a calculation with all the electrons."}, "notes": ["Sites are numbered by element in the order of the structure's list, and are given only where an element's atoms differ by 0.05 e or more.", "A Bader charge is not an oxidation state: in a salt it's usually smaller, and in an alloy it also counts how the atoms share the space.", "Our own script averages the atoms' charges, and gives any maximum of the density on a bond between two like atoms of a non-metal or metalloid to those atoms.", "The remaining notes are on the crystal's structure and ground state.", "In our tests on oxides of divalent Mn or Ni, the gap in r²SCAN with a U was mostly too narrow, by up to 1.8 eV.", "r²SCAN+U can choose the wrong magnetic order, or give one to a crystal that really has none."], "values": {"mean_charges_e": {"Na": 0.9, "Ni": 1.38, "H": 0.64, "P": 3.85, "O": -1.49}, "charges_of_unlike_sites_e": {"O1": -1.27, "O2": -1.6, "O3": -1.53, "O4": -1.53}, "mean_basin_volumes_Å3": {"Na": 9.2, "Ni": 8.5, "H": 1.5, "P": 2.9, "O": 14.1}}, "structure": {"cell": {"a": 14.238, "b": 5.679, "c": 4.941, "beta": 104.07}, "sites": [["Na", "4i", 0.2325, 0, 0.2863], ["Ni", "2a", 0, 0, 0], ["Ni", "4h", 0, 0.2677, 0.5], ["H", "4i", 0.1426, 0, 0.7534], ["P", "4i", 0.3742, 0, 0.9032], ["O", "4i", 0.0722, 0, 0.7113], ["O", "4i", 0.2639, 0, 0.8059], ["O", "4i", 0.4046, 0, 0.2277], ["O", "8j", 0.0881, 0.2749, 0.2173]], "relaxed_in": "r²SCAN+U (U = 2.4 eV on Ni)", "starting_structure": "a calculated one from the Materials Project"}, "ground_state": {"method": "r²SCAN+U", "program": "our DFT code", "energy_above_hull_meV_per_atom": 0, "magnetic_order": "antiferromagnetic"}, "run_times": {"this_property": ["Our DFT code, r²SCAN+U single point with Bader charges (38 atoms, 128 k-points, spin-polarised): 2.7 min on 16 vCPUs (AMD EPYC)."]}}